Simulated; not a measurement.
{"formula": "K2Sr2PuO6", "space_group": "C2/m", "property": "electric field gradients and quadrupole couplings", "method": {"name": "r²SCAN+U (U = 1 eV on Pu)", "program": "dft", "known_error": "In our tests on 74 crystals, none a known magnet or with a U, 83 quadrupole couplings lay typically 10% from the measured ones, but small ones can be far off, and in four salts with nearly degenerate d orbitals Fe's Mössbauer splittings were mostly 1.6 to 3 times too large."}, "notes": ["The gradients are for atoms at rest. Vzz is the tensor's principal value of largest size. A coupling is the size of eQVzz/h, for the isotope's tabulated quadrupole moment Q (Stone, IAEA, INDC(NDS)-0833, 2021). A site's number counts its element's sites in the structure's order.", "Spin–orbit coupling is left out, which can move the gradients at and beside Pu. In our tests it moved some heavy elements' by next to nothing, and Bi's in Bi₂Se₃ by over half.", "The gradients are those of the magnetic state, whose order, uneven filling of the orbitals or slight distortion can give a site a gradient or an asymmetry that the structure's symmetry forbids. Where it makes a site's atoms differ, the largest is given. An NQR line leaves out the hyperfine field of that order, which would split it.", "The remaining notes are on the crystal's structure and ground state.", "r²SCAN+U can choose the wrong magnetic order, or give one to a crystal that really has none."], "caution": "The crystal's structure or ground state is in some doubt; see the notes after the results.", "structure": {"cell": {"a": 6.31, "b": 10.591, "c": 6.541, "beta": 107.58}, "sites": [["K", "4g", 0, 0.168, 0], ["Sr", "4h", 0, 0.3369, 0.5], ["Pu", "2c", 0, 0, 0.5], ["O", "4i", 0.2133, 0, 0.3165], ["O", "8j", 0.1966, 0.1459, 0.6795]], "relaxed_in": "r²SCAN+U (U = 1 eV on Pu)", "starting_structure": "a calculated one from the Alexandria database"}, "values": {"sites": {"K": {"Vzz_1e21_V_per_m2": -3.17, "asymmetry": 0.13, "Vzz_axis": "at 22° to its shortest bond (to O)", "isotope": "39K", "quadrupole_coupling_size_MHz": 4.62, "highest_NQR_line_MHz": 2.32}, "Sr": {"Vzz_1e21_V_per_m2": 8.82, "asymmetry": 0.28, "isotope": "87Sr", "quadrupole_coupling_size_MHz": 65.0, "highest_NQR_line_MHz": 10.8}, "Pu": {"Vzz_1e21_V_per_m2": null}, "O1": {"Vzz_1e21_V_per_m2": 3.88, "asymmetry": 0.31, "isotope": "17O", "quadrupole_coupling_size_MHz": 2.4, "highest_NQR_line_MHz": 0.708}, "O2": {"Vzz_1e21_V_per_m2": 4.12, "asymmetry": 0.53, "isotope": "17O", "quadrupole_coupling_size_MHz": 2.55, "highest_NQR_line_MHz": 0.729}}}, "ground_state": {"method": "r²SCAN+U", "program": "dft", "energy_above_hull_meV_per_atom": 48, "magnetic_order": "ferromagnetic", "kind_of_order_is_decided_in_this_method": false}, "notes_on_the_results": {"notes": ["In 10²¹ V/m², Vzz comes out as −24.2 (asymmetry 0.79) at Pu. That isn't given as a value, since the f shell may be partly filled, and this calculation can't be relied on for which of its orbitals are filled.", "The remaining notes are on the crystal's structure and ground state.", "The ground state's moments on plutonium are the spins alone, without the orbital moments that spin–orbit coupling brings. The real moments on plutonium, and their order, may be quite different, or they may vanish.", "The magnetic order is undecided, since the lowest states are too close to rank with confidence.", "The electrons with a U may settle in several states, and this is the lowest that a search found in this cell."]}, "run_times": {"this_property": ["r²SCAN+U single point with electric field gradients (11 atoms, 192 k-points, spin-polarised): 45 s on 16 vCPUs (Intel Xeon)."]}}